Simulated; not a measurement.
{"formula": "K2CeCu2Se4", "space_group": "C2/m", "property": "band gap", "method": {"name": "HSE06, without phonons or spin–orbit coupling, but for the values that name the coupling", "program": "dft", "known_error": "In our three tests on gaps that end in an empty f level, HSE06 without spin–orbit coupling lay 0 to 1.1 eV above the measured optical gap."}, "notes": ["The change that spin–orbit coupling makes to the gap is from HSE06 made self-consistent with it.", "Coordinates of k are in the reciprocal axes of the conventional cell.", "The remaining notes are on the crystal's structure and ground state.", "r²SCAN leaves the 4f electron of trivalent Ce at the Fermi level, which can make an insulator a metal. A partly filled 4f shell has several states in r²SCAN, and a calculation can end in one that is up to 0.1 eV per atom above the lowest."], "caution": "The crystal's structure or ground state is in some doubt; see the notes after the results.", "values": {"band_gap_eV": 1.09, "gap_type": "indirect", "valence_top_at": "Γ", "conduction_bottom_at": "zone-boundary point k = (0.5, 0.5, −0.5)", "least_direct_gap_eV": 1.29, "least_direct_gap_at": "zone-boundary point k = (1, 0, 0)", "band_gap_with_spin_orbit_eV": 0.97, "conduction_bottom_with_spin_orbit_at": "zone-boundary point k = (0.5, 0.5, 0)", "least_direct_gap_with_spin_orbit_eV": 1.18}, "structure": {"cell": {"a": 14.856, "b": 4.088, "c": 7.779, "beta": 109.84}, "sites": [["K", "4i", 0.1358, 0, 0.5625], ["Ce", "2a", 0, 0, 0], ["Cu", "4i", 0.3192, 0, 0.0117], ["Se", "4i", 0.2025, 0, 0.18], ["Se", "4i", 0.4786, 0, 0.2418]], "relaxed_in": "r²SCAN+rVV10", "starting_structure": "a calculated one, made by putting other elements into a structure from the Materials Project or the Crystallography Open Database and relaxing it with the learned potential PET-OMat"}, "ground_state": {"method": "r²SCAN+rVV10", "program": "dft", "energy_above_hull_meV_per_atom": 0, "band_gap_eV": 0.24, "magnetic_order": "none"}, "notes_on_the_results": {"notes": ["The remaining notes are on the crystal's structure and ground state.", "Its Ce comes out tetravalent, with no moment, which is doubtful in a compound without N, O, F or Cl: in our tests Ce was trivalent in all 30 such compounds that had a gap and a measured structure, though most of their formulas ask for that. So the real crystal, if it exists, may have moments on Ce, and then a narrower gap or none, whatever the method's usual error."]}, "run_times": {"this_property": ["HSE06 single point with band energies, 3 runs (9 atoms, bands at 4 k-points): from 62 s (48 k-points) to 1.9 min (80 k-points) on 16 vCPUs (AMD EPYC), summing to 4.0 min.", "r²SCAN+SOC single point with band energies (9 atoms, 60 k-points, with a search for the band edges over many further k-points): 16 s on 16 vCPUs (AMD EPYC).", "HSE06+SOC single point with band energies (9 atoms, 48 k-points, bands at 1 k-point): 5.3 min on 32 vCPUs (Intel Xeon).", "r²SCAN single point, 2 runs (9 atoms): 18 s (48 k-points) and 35 s (200 k-points) on 4 vCPUs (Intel Xeon).", "r²SCAN single point with band energies (9 atoms, 108 k-points, bands at 179 k-points): 8 s on 16 vCPUs (AMD EPYC).", "r²SCAN single point with band energies (9 atoms, 108 k-points, bands at 28 k-points): 12 s on 4 vCPUs (AMD EPYC).", "Together these used 4.1 vCPU-hours."]}}